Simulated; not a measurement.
{"formula": "Hg3GeTe2F6", "space_group": "C2/m", "property": "electric field gradients and quadrupole couplings", "method": {"name": "r²SCAN+rVV10", "program": "dft", "known_error": "These runs use's own PAW data, which differ from the ground state's."}, "notes": ["The gradients are for atoms at rest. Vzz is the tensor's principal value of largest size. A coupling is the size of eQVzz/h, for the isotope's tabulated quadrupole moment Q (Stone, IAEA, INDC(NDS)-0833, 2021). A site's number counts its element's sites in the structure's order.", "Spin–orbit coupling is left out, which can move the gradients at and beside Hg and Te. In our tests it moved some heavy elements' by next to nothing, and Bi's in Bi₂Se₃ by over half.", "The remaining notes are on the crystal's structure and ground state.", "The gap of a halide in r²SCAN+rVV10 is typically 25 to 35% too narrow, by our tests."], "caution": "Some of these results are doubtful; see the notes after them.", "values": {"sites": {"Hg1": {"Vzz_1e21_V_per_m2": -63.5, "asymmetry": 0.14, "Vzz_axis": "towards a neighbouring Te", "isotope": "201Hg", "quadrupole_coupling_size_MHz": 594, "highest_NQR_line_MHz": 298}, "Hg2": {"Vzz_1e21_V_per_m2": -56.4, "asymmetry": 0.26, "Vzz_axis": "towards a neighbouring Te", "isotope": "201Hg", "quadrupole_coupling_size_MHz": 528, "highest_NQR_line_MHz": 267}, "Ge": {"Vzz_1e21_V_per_m2": 1.12, "asymmetry": 0.29, "isotope": "73Ge", "quadrupole_coupling_size_MHz": 5.29, "highest_NQR_line_MHz": 0.876}, "Te": {"Vzz_1e21_V_per_m2": -15.4, "asymmetry": 0.91}, "F1": {"Vzz_1e21_V_per_m2": 12.8, "asymmetry": 0.05}, "F2": {"Vzz_1e21_V_per_m2": 13.1, "asymmetry": 0.16}}}, "structure": {"cell": {"a": 13.348, "b": 7.095, "c": 4.995, "beta": 99.93}, "sites": [["Hg", "2a", 0, 0, 0], ["Hg", "4f", 0.25, 0.25, 0.5], ["Ge", "2d", 0, 0.5, 0.5], ["Te", "4i", 0.2015, 0, 0.1006], ["F", "4i", 0.401, 0, 0.7053], ["F", "8j", 0.0682, 0.3166, 0.7097]], "relaxed_in": "r²SCAN+rVV10", "starting_structure": "a calculated one from the Alexandria database"}, "ground_state": {"method": "r²SCAN+rVV10", "program": "dft", "energy_above_hull_meV_per_atom": 0, "magnetic_order": "none"}, "notes_on_the_results": {"notes": ["We haven't compared a gradient at Hg1 and Hg2 with measurement, so the known error doesn't cover it.", "Where the asymmetry is near 1, Vzz's sign and axis say little."]}, "run_times": {"this_property": ["r²SCAN+rVV10 single point with electric field gradients (12 atoms, 192 k-points): 46 s on 4 vCPUs (Intel Xeon)."]}}